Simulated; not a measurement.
{"formula": "Mg3InBi", "space_group": "Cmcm", "property": "optical response and colour of a metal", "method": {"name": "r²SCAN+rVV10", "program": "dft", "known_error": "In our tests on 21 metals, its reflectance near 633 nm missed the measured one by 4 percentage points in the median, but by 19 to 28 in copper, TiN and AuAl₂, and in an earlier test by 38 in VN."}, "notes": ["The spectrum is that of independent particles, without local fields or spin–orbit coupling. The free electrons' damping isn't calculated, but taken as 0.1 eV. The transitions between bands are smeared by 0.1 eV, and their lifetimes, which would smooth peaks and dips, are left out.", "A reflectance is a flat surface's at normal incidence, and the colour is that of its mirror reflection in daylight. They and ε are means over polarisations. The film is free-standing and has that mean ε, and the sunlight is AM1.5G. The sphere is far smaller than the wavelength, and a value for a range is a mean over photon energy. The dip is the lowest clear local minimum from 390 to 750 nm, and its place is only rough.", "The lowest plasmon is taken as the first energy at which ε₁ rises through zero with an ε₂ under 2, or under 5 if that zero is sharp. The strongest peak of energy loss can lie far higher. Over 8 eV ε₁ often grazes zero, so the plasmon can be many eV wide, and another zero could have counted. Its energy hasn't been tested against measurement."], "structure": {"cell": {"a": 4.356, "b": 17.446, "c": 6.325}, "sites": [["Mg", "4c", 0, 0.1948, 0.25], ["Mg", "8f", 0, 0.4067, 0.5012], ["In", "4c", 0, 0.0096, 0.25], ["Bi", "4c", 0, 0.816, 0.25]], "relaxed_in": "r²SCAN+rVV10", "starting_structure": "a calculated one from the Alexandria database"}, "values": {"unscreened_plasma_energy_of_free_electrons_eV": 4.78, "least_unscreened_plasma_energy_over_polarisations_eV": 4.14, "polarisation_of_plasmon_and_onset": "along a", "lowest_plasmon_eV": 12.56, "interband_onset_eV": null, "reflectance_percent": {"450 nm": 69, "550 nm": 68, "633 nm": 70, "650 nm": 70}, "permittivity_at_633_nm": {"ε1": -18, "ε2": 28}, "dip_in_reflectance": {"wavelength_nm": 500, "reflectance_percent": 66}, "interband_ε2": {"0.5 eV": 63, "0.75 eV": 66, "1 eV": 54, "1.25 eV": 52, "1.5 eV": 43, "2 eV": 26, "3 eV": 14, "5 eV": 3.1}, "plasmonic_quality_−ε1/ε2_at_633_nm": 0.64, "colour_CIELAB": {"L*": 86, "a*": 2, "b*": 0, "C*": 2}, "sunlight_absorbed_by_an_opaque_piece_percent": 29, "daylight_through_a_10_nm_film_percent": 17, "width_of_hyperbolic_range_eV": 0.0, "absorption_of_a_small_sphere_in_water_um2_per_um3": {"400 to 700 nm": 11, "700 to 1350 nm": 3.3}, "mean_interband_ε2_from_800_to_2500_nm": 55}, "ground_state": {"method": "r²SCAN+rVV10", "program": "dft", "energy_above_hull_meV_per_atom": 82, "magnetic_order": "none"}, "notes_on_the_results": {"notes": ["The free electrons' plasma energy is 4.78 eV (5.7 along a, 4.3 along b and 4.1 along c). The plasmon is given for light polarised along a, where the crystal conducts best. That polarisation's ε₁ first rises through zero at 2.45 eV, but with an ε₂ of 16 that is too damped to count as a plasmon. The lowest zero that is sharp, or has little loss, is the plasmon at 12.56 eV.", "For light polarised along a, the ε₂ of the transitions between bands is already over 1 at 0.3 eV, the lowest energy that is looked at, so no onset is given. A clear window, in which it stays under 1 just above the plasmon, is looked for only where the plasmon lies under 5 eV.", "At 633 nm, by axis, ε is −6.1 + 19i along a, −25 + 32i along b and −22 + 32i along c. Depending on the polarisation, it reflects 60% along a, 77% along b and 74% along c, a contrast of 17 points.", "The absorption of a small sphere of it in water has no strong, clear peak between 0.5 and 5 eV, but rises to 99 μm² per μm³ by 5 eV. The sphere's plasmon needs ε₁ near −3.5 and a small ε₂.", "From 0.54 eV to 1.18 eV, ε₁ is negative for one polarisation and positive for another, and that is the widest of several such stretches. But to count as hyperbolic it has to be larger in size than ε₂ in both, and no such range is 0.05 eV wide. Within that stretch it comes nearest at 0.96 eV, where ε is −35 + 34i along a, −5.1 + 71i along b and 28 + 60i along c."]}, "run_times": {"this_property": ["r²SCAN+rVV10 single point with independent-particle optics (10 atoms, 288 k-points, 128 bands, k·p interpolation between the k-points): 43 s on 16 vCPUs (AMD EPYC)."]}}